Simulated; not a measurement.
{"material": "amorphous Ge₄₃Si₁₉Te₃₈", "nominal_atomic_percent": {"Ge": 43.0, "Si": 19.0, "Te": 38.0}, "how_its_cells_were_made": "A learned potential (a NEP) cooled 6 melts of about 100 atoms (starting temperature 1200 K) at 0.7 K/ps, under 0.3 GPa, and another, PET-MAD, annealed them. VASP, in r²SCAN+rVV10 without spin, then relaxed each glass's atoms and volume at 0 K. The melts were cooled under a load, which was chosen to bring six trial glasses near their measured densities. So fast a quench leaves more disorder than a real glass has, and the composition may really crystallise or unmix.", "cells": 6, "density": {"method": "The volume that VASP's r²SCAN+rVV10 gave after the learned potential's quench.", "known_error": "It was about 4% under the measured density in 32 chalcogenide glasses and films.", "g_per_cm3": 4.95}, "thermal_conductivity": {"method": "Calculated by the harmonic theory of Allen and Feldman, in r²SCAN+rVV10 without spin, by our plane-wave PAW DFT code. That relaxed each cell's atoms again at its volume, to 0.003 eV/Å, and found its force constants by perturbation theory, at 300 eV and Γ. They were interpolated to 4×4×4 wavevectors, with the long-ranged forces of the Born charges. Those forces are left out in cells 4, 5 and 6, where the filled and empty levels at that k-point, which may be a defect's, lie within 0.5 eV, and the levels there are smeared by 0.05 eV. A mode's diffusivity sums its couplings to the others by the heat flux, and we gave that sum's delta function a Gaussian's standard deviation of 0.42 to 0.44 meV, which is four spacings of the lower half of the modes. The modes have Bose–Einstein statistics, and the structure is frozen at every temperature. Anharmonicity, the long free paths of sound waves, any electrons' heat and a film's interfaces are left out.", "known_error": "It usually reads low, and it failed its check on changes. For about 35 chalcogenide glasses and films at room temperature, it gave a median of about 0.75 of the measured value, and 0.6 to 1.15 for eight in ten. Most bulk selenides read about 0.7, as did Ge₂Sb₂Te₅, the best-measured film, while one laboratory's films and two Te-rich glasses mostly read high. It followed the changes among bulk Ge–Ga–Se glasses, but among like tellurides it did worse than assuming none. Other temperatures are unchecked, and many such glasses soften or crystallise below 600 K.", "numerical_tests": "In tests on about ten chalcogenide cells, another k-point moved the value at 300 K by up to 4%, and the recommended 500 eV by about 1% at most. Leaving out the Born charges' forces lowered it by 2 to 6%. VASP's force constants, with our own sum, gave 7% more in one cell. Twice the atoms moved GeSe₂'s by −1 ± 3%.", "at_300_k_w_per_m_k": 0.175, "its_standard_error_over_the_cells": 0.002, "by_cell_at_300_k_w_per_m_k": {"1": 0.175, "2": 0.176, "3": 0.169, "4": 0.171, "5": 0.181, "6": 0.18}, "thermal_diffusivity_at_300_k_mm2_per_s": 0.129, "by_temperature_w_per_m_k": {"100 K": 0.157, "150 K": 0.167, "200 K": 0.172, "250 K": 0.174, "300 K": 0.175, "400 K": 0.177, "500 K": 0.177, "600 K": 0.178}}, "minimum_thermal_conductivity": {"method": "Cahill and Pohl's formula, for comparison, with the speeds of sound from Voigt's averages of VASP's r²SCAN+rVV10 elastic constants. For those a learned potential proposed how the ions follow a strain.", "known_error": "It reads high. For about 35 chalcogenides, the value at 300 K was a median 1.3 times the measured one, and 1.1 to 2.1 for eight in ten. Such cells' Young's moduli average about 14% under the measured ones, so the speeds are probably a little low.", "longitudinal_and_transverse_speeds_km_per_s": [3.21, 1.85], "at_300_k_w_per_m_k": 0.4, "at_high_temperature_w_per_m_k": 0.41}, "thermodynamics": {"method": "Our harmonic sums over the same r²SCAN+rVV10 modes of our DFT code, at constant volume.", "known_error": "They weren't checked against measurements. They leave out anharmonicity, expansion, the glass transition and the configurational entropy.", "heat_capacity_j_per_g_k": {"100 K": 0.194, "150 K": 0.233, "200 K": 0.254, "250 K": 0.266, "300 K": 0.274, "400 K": 0.282, "500 K": 0.286, "600 K": 0.288}, "vibrational_entropy_at_300_k_j_per_k_and_mole_of_atoms": 38.6, "zero_point_energy_mev_per_atom": 30.2}, "vibrations": {"method": "Our sums over the same harmonic r²SCAN+rVV10 modes and Allen–Feldman diffusivities of our DFT code, with the cells pooled. A participation ratio is 1 where all atoms share a mode's energy equally.", "known_error": "They weren't checked against measurements. In four cells of various glasses, VASP's wavenumbers agreed within about 5 cm⁻¹ (root mean square). So small a cell describes the lowest band poorly, and overstates a localised mode's participation ratio.", "columns": ["per cent of the modes", "their mean diffusivity in mm²/s", "per cent of the conductivity at 300 K", "their mean participation ratio at Γ", "per cent of the infrared intensity at Γ, by the Born charges of cells 1, 2 and 3"], "by_wavenumber_per_cm": {"0 to 50": [12.2, 0.345, 34.8, 0.3, 4.3], "50 to 100": [28.5, 0.187, 43.8, 0.4, 14.7], "100 to 150": [14.2, 0.097, 11.1, 0.28, 18.9], "150 to 200": [13.9, 0.058, 6.3, 0.21, 16.8], "200 to 250": [10.8, 0.033, 2.7, 0.14, 13.6], "250 to 300": [5.3, 0.014, 0.5, 0.09, 6.5], "300 to 350": [5.3, 0.011, 0.4, 0.05, 12.5], "350 to 400": [5.6, 0.009, 0.3, 0.04, 9.9], "400 to 450": [2.0, 0.003, 0.0, 0.04, 1.2], "450 to 500": [1.8, 0.003, 0.0, 0.04, 1.5], "500 to 550": [0.2, 0.0, 0.0, 0.03, 0.0]}}, "dielectric_response": {"method": "Perturbation theory in r²SCAN+rVV10 by our DFT code, on one shifted k-point, with the ions' part from the harmonic modes at Γ. One soft mode can dominate that part in a cell, so these are medians over cells 1, 2 and 3.", "known_error": "These weren't checked against measurements, and defect levels in a quenched cell's gap can inflate them. In 99 chalcogenide cells the electronic constant was a median 6% above that of a method in VASP, and the static one 9%. In cells 1, 2 and 3, the program warned that the k-points may be too few for this response.", "electronic_dielectric_constant": 16.3, "static_dielectric_constant": 25.2, "mean_born_charges_e": {"Ge": 1.01, "Si": 0.85, "Te": -1.57}}, "run_times": ["r²SCAN+rVV10 relaxation, perturbation theory with a field and Allen–Feldman sums in our DFT code, 3 runs (100 atoms): 878 to 1,004 s each on 16 vCPUs (AMD EPYC).", "r²SCAN+rVV10 relaxation, perturbation theory and Allen–Feldman sums in our DFT code, 3 runs (100 atoms): 773 to 873 s each on 16 vCPUs (AMD EPYC)."]}